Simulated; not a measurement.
{"formula": "La5C2I9", "space_group": "P-1", "property": "electric field gradients and quadrupole couplings", "method": {"name": "r²SCAN+rVV10", "program": "dft", "known_error": "In our tests on 74 crystals, 83 quadrupole couplings of various elements lay typically 10% from the measured ones, and within 25% four times in five, though small ones can be far off."}, "notes": ["The gradients are for atoms at rest. Vzz is the tensor's principal value of largest size. A coupling is the size of eQVzz/h, for the isotope's tabulated quadrupole moment Q (Stone, IAEA, INDC(NDS)-0833, 2021). A site's number counts its element's sites in the structure's order.", "Spin–orbit coupling is left out, which can move the gradients at and beside I. In our tests it moved some heavy elements' by next to nothing, and Bi's in Bi₂Se₃ by over half.", "The remaining notes are on the crystal's structure and ground state.", "The gap of a halide in r²SCAN+rVV10 is typically 25 to 35% too narrow, by our tests."], "caution": "Some of these results are doubtful; see the notes after them.", "values": {"sites": {"La1": {"Vzz_1e21_V_per_m2": -13.9, "asymmetry": 0.27, "isotope": "139La", "quadrupole_coupling_size_MHz": 69.2, "highest_NQR_line_MHz": 14.7}, "La2": {"Vzz_1e21_V_per_m2": -14.9, "asymmetry": 0.65, "isotope": "139La", "quadrupole_coupling_size_MHz": 74.4, "highest_NQR_line_MHz": 15.2}, "La3": {"Vzz_1e21_V_per_m2": 13.3, "asymmetry": 1.0, "isotope": "139La", "quadrupole_coupling_size_MHz": 66.4, "highest_NQR_line_MHz": 12.7}, "La4": {"Vzz_1e21_V_per_m2": 17.4, "asymmetry": 1.0, "isotope": "139La", "quadrupole_coupling_size_MHz": 86.5, "highest_NQR_line_MHz": 16.6}, "La5": {"Vzz_1e21_V_per_m2": 12.2, "asymmetry": 0.74, "isotope": "139La", "quadrupole_coupling_size_MHz": 61.0, "highest_NQR_line_MHz": 12.3}, "C1": {"Vzz_1e21_V_per_m2": -0.77, "asymmetry": 1.0}, "C2": {"Vzz_1e21_V_per_m2": -0.82, "asymmetry": 0.96}, "I1": {"Vzz_1e21_V_per_m2": 12.0, "asymmetry": 0.62, "Vzz_axis": "at 46° to its shortest bond (to La)", "isotope": "127I", "quadrupole_coupling_size_MHz": 199, "highest_NQR_line_MHz": 56.1}, "I2": {"Vzz_1e21_V_per_m2": 10.2, "asymmetry": 0.66, "Vzz_axis": "at 57° to its shortest bond (to La)", "isotope": "127I", "quadrupole_coupling_size_MHz": 169, "highest_NQR_line_MHz": 47.4}, "I3": {"Vzz_1e21_V_per_m2": 15.5, "asymmetry": 0.74, "Vzz_axis": "at 62° to its shortest bond (to La)", "isotope": "127I", "quadrupole_coupling_size_MHz": 258, "highest_NQR_line_MHz": 71.2}, "I4": {"Vzz_1e21_V_per_m2": 13.0, "asymmetry": 0.98, "isotope": "127I", "quadrupole_coupling_size_MHz": 216, "highest_NQR_line_MHz": 57.4}, "I5": {"Vzz_1e21_V_per_m2": -14.4, "asymmetry": 0.79, "Vzz_axis": "at 87° to its shortest bond (to La)", "isotope": "127I", "quadrupole_coupling_size_MHz": 240, "highest_NQR_line_MHz": 65.6}, "I6": {"Vzz_1e21_V_per_m2": -19.1, "asymmetry": 0.6, "Vzz_axis": "at 89° to its shortest bond (to La)", "isotope": "127I", "quadrupole_coupling_size_MHz": 317, "highest_NQR_line_MHz": 89.7}, "I7": {"Vzz_1e21_V_per_m2": 8.15, "asymmetry": 0.52, "Vzz_axis": "at 51° to its shortest bond (to La)", "isotope": "127I", "quadrupole_coupling_size_MHz": 136, "highest_NQR_line_MHz": 38.9}, "I8": {"Vzz_1e21_V_per_m2": 17.5, "asymmetry": 0.2, "Vzz_axis": "at 55° to its shortest bond (to La)", "isotope": "127I", "quadrupole_coupling_size_MHz": 291, "highest_NQR_line_MHz": 86.7}, "I9": {"Vzz_1e21_V_per_m2": -11.4, "asymmetry": 0.94, "Vzz_axis": "at 78° to its shortest bond (to La)", "isotope": "127I", "quadrupole_coupling_size_MHz": 189, "highest_NQR_line_MHz": 50.6}}}, "structure": {"cell": {"a": 8.065, "b": 10.125, "c": 14.414, "alpha": 79.14, "beta": 80.71, "gamma": 85.02}, "sites": [["La", "2i", 0.0498, 0.4663, 0.3259], ["La", "2i", 0.1593, 0.0335, 0.8029], ["La", "2i", 0.1798, 0.6444, 0.8613], ["La", "2i", 0.2228, 0.1359, 0.2365], ["La", "2i", 0.2391, 0.8403, 0.5794], ["C", "2i", 0.0424, 0.7235, 0.717], ["C", "2i", 0.0938, 0.8461, 0.742], ["I", "2i", 0.0936, 0.1519, 0.0243], ["I", "2i", 0.1166, 0.1611, 0.5035], ["I", "2i", 0.1971, 0.8131, 0.2256], ["I", "2i", 0.2038, 0.4923, 0.0884], ["I", "2i", 0.2543, 0.557, 0.4969], ["I", "2i", 0.2574, 0.3599, 0.7723], ["I", "2i", 0.4258, 0.8502, 0.9271], ["I", "2i", 0.4607, 0.3452, 0.3016], ["I", "2i", 0.4955, 0.0562, 0.6345]], "relaxed_in": "r²SCAN+rVV10", "starting_structure": "a calculated one from the Materials Project"}, "ground_state": {"method": "r²SCAN+rVV10", "program": "dft", "energy_above_hull_meV_per_atom": 0, "magnetic_order": "none"}, "notes_on_the_results": {"notes": ["By Löwdin's projections, I3's p orbital along the axis of Vzz holds 1.71 electrons, and the two across it 1.82 each on average; I6's p orbital along the axis of Vzz holds 1.87 electrons, and the two across it 1.74 each on average; I8's p orbital along the axis of Vzz holds 1.68 electrons, and the two across it 1.80 each on average. These counts move charge from anions to cations, so they compare only between sites with like neighbours, and to about 0.03 electron. In our tests an imbalance of under 0.2 electron followed the gradient poorly.", "Where the asymmetry is near 1, Vzz's sign and axis say little."]}, "run_times": {"this_property": ["r²SCAN+rVV10 single point with electric field gradients (32 atoms, 40 k-points): 65 s on 16 vCPUs (AMD EPYC).", "r²SCAN+rVV10 single point (32 atoms, 40 k-points): 99 s on 16 vCPUs (AMD EPYC).", "Together these used 44 vCPU-minutes."]}}